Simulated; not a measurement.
{"formula": "Sr2LuIrO6", "space_group": "P2_1/c", "property": "surface energy and work function", "of": {"face": "(0 1 0)", "termination": "O, with O at 0.36 Å beneath it as cut"}, "method": {"name": "r²SCAN on a slab", "program": "dft", "known_error": "In our r²SCAN tests on four faces of Fe and Ni, work functions were 0.25 to 1.0 eV too low, and Fe's mean surface energy matched measurement; other magnets' are untested."}, "notes": ["The slab was started in the crystal's magnetic order, and no other was tried at the face.", "The surface stress is rough: in our test on one face of a metal, it went from 0.8 to 1.9 N/m with the mesh and the thickness.", "The moments are sizes, for each element's outermost atoms, however deep those lie. Each is within a sphere whose radius is about 0.4 of its atom's shortest bond, so a change in that bond at the face changes the value by that alone.", "The cut isn't flat, but goes round some atoms.", "The cut breaks 21.5 Sr–O (2.56 to 3.12 Å) and 8.6 Lu–O (2.16 to 2.17 Å) bonds per nm², for the two new faces together.", "The slab is bare and stoichiometric. A learned potential (PET-OMat) chose its cut and starting positions, from which r²SCAN relaxed it. A reconstruction may have been missed, and no other thickness was tried.", "The values leave out spin–orbit coupling.", "The remaining notes are on the crystal's structure and ground state.", "Without a U, r²SCAN can turn an insulating oxide or halide with moments into a metal.", "The magnetic orders were compared without spin–orbit coupling, which is strong on Ir, and can change which is lowest.", "r²SCAN can give a metal moments that are too large, or that the real one lacks, and can choose the wrong order."], "caution": "The crystal's structure or ground state is in some doubt; see the notes after the results.", "values": {"surface_energy_J_per_m2": 1.52, "work_function_eV": 4.33, "tensile_surface_stress_averaged_over_directions_N_per_m": -0.2, "outer_atoms_move_out_from_slab_middle_A": {"O": -0.26}, "moment_within_spheres_of_topmost_atoms_μB": {"Ir": 0.89}, "their_moment_within_spheres_in_the_crystal_μB": {"Ir": 0.85}}, "structure": {"cell": {"a": 5.744, "b": 5.744, "c": 9.919, "beta": 125.1}, "sites": [["Sr", "4e", 0.2566, 0.0278, 0.7511], ["Lu", "2a", 0, 0, 0], ["Ir", "2d", 0.5, 0, 0.5], ["O", "4e", 0.1993, 0.0107, 0.2626], ["O", "4e", 0.2641, 0.7068, 0.0327], ["O", "4e", 0.3287, 0.2301, 0.0338]], "relaxed_in": "r²SCAN", "starting_structure": "a calculated one from the Materials Project", "slab": {"atoms": 40, "thickness_A": 11.5, "surface_cell": {"a": 5.74, "b": 8.12, "gamma": 90.3}}}, "ground_state": {"method": "r²SCAN", "program": "dft", "energy_above_hull_meV_per_atom": 0, "magnetic_order": "ferromagnetic"}, "notes_on_the_results": {"notes": ["Another cut of this face gives 1.47 J/m².", "The remaining notes are on the crystal's structure and ground state.", "The gap depends on the magnetic order: on the k-points of the final runs in r²SCAN, an order with opposed spins at +18.1 meV per Ir has a gap of about 0.3 eV, where the given order has none.", "Spin–orbit coupling takes the ground state's density of states at the Fermi level from 0.32 to 0.24 per eV per atom.", "By the formula's charges, its Ir has four 5d electrons, and in an octahedron spin–orbit coupling usually leaves such an ion with no moment (J = 0). So the real crystal may well have no moments on Ir, and no order of them. In our tests K₂OsBr₆ and Ba₂YIrO₆ kept their moments even with the coupling, though both are really non-magnetic (Warzanowski et al., doi:10.1103/PhysRevB.108.125120, 2023; and Hammerath et al., arXiv:1707.06027, 2017)."]}, "run_times": {"this_property": ["The learned potential PET-OMat, first guess at the structure, which DFT may not use (20 atoms): 8 s on 4 vCPUs (AMD EPYC).", "The learned potential PET-OMat, screening and relaxations of candidate slabs, 3 runs (at most 96 atoms): from 2.2 min (1 face) to 11 min (14 faces) on 16 vCPUs (AMD EPYC), summing to 16 min.", "r²SCAN relaxation in a fixed cell, 4 runs (40 atoms, spin-polarised, cell with vacuum): from 2.6 min (35 k-points, 7 steps) to 5.1 min (49 k-points, 10 steps) on 16 vCPUs (AMD EPYC), summing to 15 min.", "r²SCAN single point, 7 runs (spin-polarised): from 70 s (20 atoms, 800 k-points) to 6.4 min (40 atoms, 70 k-points, cell with vacuum) on 16 vCPUs, summing to 22 min.", "Together these used 14 vCPU-hours.", "These runs were for 4 cuts of its faces together."]}}